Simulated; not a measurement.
{"formula": "CsK2Np3S8", "space_group": "Pc", "property": "magnetic ordering temperature, exchange couplings and magnons", "method": {"name": "r²SCAN linear response, with a classical Monte Carlo", "program": "The DFT code and UppASD 6.0.2", "known_error": "Our tests had too few crystals with such spins to give its error."}, "notes": ["These values belong to the calculated collinear order, which may well not be the real one, and another order would have others.", "The spins are turned slightly, with all the electrons free to relax, and the energy is mapped on E = −Σ J e·e over pairs of unit vectors, so a positive J favours parallel spins.", "The response is on a k-mesh of 32 points, with 292 empty bands and a smearing of 0.05 eV.", "The Curie–Weiss temperature is much rougher than an ordering temperature, and can have the wrong sign where couplings compete.", "An element's sites are numbered as they come in the structure.", "The remaining notes are on the crystal's structure and ground state.", "A partly filled 5f shell has several states in r²SCAN, and a calculation can end in one that is up to 0.1 eV per atom above the lowest, with another gap and another ranking of the magnetic orders. An order of the 5f electrons can distort a crystal far more here than it really does: in our tests it strained a cubic one by 3.5%.", "The ground state's moments on neptunium are the spins alone, without the orbital moments that spin–orbit coupling brings. The real moments on neptunium, and their order, may be quite different, or they may vanish.", "r²SCAN puts the filled 5f levels of neptunium too high and the empty ones too low, so the real gap may be much wider than r²SCAN's.", "r²SCAN+rVV10 can choose the wrong magnetic order, or give one to a crystal that really has none."], "caution": "Some of these results are doubtful; see the notes after them.", "structure": {"cell": {"a": 8.743, "b": 8.128, "c": 14.259, "beta": 118.13}, "sites": [["Cs", "2a", 0, 0.2488, 0], ["K", "2a", 0.0829, 0.2491, 0.3782], ["K", "2a", 0.1894, 0.2482, 0.7564], ["Np", "2a", 0.582, 0.2512, 0.3791], ["Np", "2a", 0.5832, 0.4995, 0.1277], ["Np", "2a", 0.584, 0.001, 0.6284], ["S", "2a", 0.3928, 0.243, 0.6327], ["S", "2a", 0.4002, 0.482, 0.4167], ["S", "2a", 0.4051, 0.0168, 0.4214], ["S", "2a", 0.4082, 0.2465, 0.1623], ["S", "2a", 0.7556, 0.0226, 0.333], ["S", "2a", 0.759, 0.4753, 0.3365], ["S", "2a", 0.7712, 0.2414, 0.1246], ["S", "2a", 0.7728, 0.2481, 0.6]], "relaxed_in": "r²SCAN+rVV10", "starting_structure": "a calculated one from the Alexandria database"}, "values": {"curie_temperature_K": null}, "ground_state": {"method": "r²SCAN+rVV10", "program": "dft", "energy_above_hull_meV_per_atom": 114, "magnetic_order": "ferromagnetic", "kind_of_order_is_decided_in_this_method": false}, "notes_on_the_results": {"notes": ["Because of the f moments of Np, none of the figures below is given as a value.", "In this calculation it is an insulator. Its spins are Np2 2.93, Np3 2.14 and Np1 2.92 μB, with what they induce around them. The moments on S6 (0.10 μB), S5 (0.14 μB), S7 (0.14 μB), S3 (0.14 μB) and S1 (0.13 μB) count as induced, and not as spins. Spin–orbit coupling is left out, and the functional describes the f moments of Np badly, so what follows may be far from the truth.", "The chief couplings in meV, each with the first atom's number of such neighbours: Np2–Np3 +18.0 (2 at 4.06 Å); Np2–Np1 +11.4 (1 at 4.08 Å), +12.4 (1 at 4.12 Å); Np3–Np1 +17.0 (1 at 4.09 Å), +18.1 (1 at 4.13 Å); Np3–Np3 −0.04 (2 at 8.28 Å).", "All of one atom's couplings add up to: Np2 +59.9, Np3 +70.9, Np1 +59.3 meV. The model fades them out between 7 and 14 Å, and each sum is of the faded ones, though the chief couplings are given whole.", "Cooled in UppASD, the model ends in another collinear order, 0.05 meV per spin below this order. That gain is 0.2% of the cooled state's energy. In that state the Np3–Np3 pairs at 8.28 Å that are parallel in this order have a mean cosine of −1.00, and the Np2–Np3 pairs at 9.22 Å that are parallel in this order have a mean cosine of −1.00.", "In a classical Monte Carlo (UppASD) the cooled state orders at 95 K, against 247 K in mean field. That state isn't the collinear order that was calculated. In one direction its order has next to no stiffness, since its layers or chains are hardly coupled or since couplings cancel, and a lone layer or chain of such spins never quite orders. So the Monte Carlo's figure is only an estimate: the temperature at which the order spreads across the finite sample that was simulated, or across one of its layers. Whether and where the real crystal orders would depend on its anisotropy and on quantum fluctuations, which are left out. The Curie–Weiss temperature is +232 K for these classical spins.", "With the same couplings, quantum spins that all had one S would have mean-field and Curie–Weiss temperatures (S + 1)/S times as large as these classical ones. But the model's moments differ in size, and if the real spins do too, no such factor holds.", "The remaining notes are on the crystal's structure and ground state.", "The crystal's relaxation began in space group R3m with 14 atoms in the primitive cell, and didn't keep that symmetry.", "The magnetic order is undecided, since an order that lay near or below parallel spins in rougher runs has no final run on this structure."]}, "run_times": {"this_property": ["r²SCAN single point (28 atoms, 18 k-points, spin-polarised, light settings): 8.6 min on 16 vCPUs (Intel Xeon).", "r²SCAN single point with exchange couplings (28 atoms, 32 k-points, spin-polarised): 39 min on 32 vCPUs (Intel Xeon).", "UppASD, classical Heisenberg Monte Carlo temperature scan with the model's ground state (6 spins and 202 couplings per cell, supercells of some thousands of spins): 59 s on 16 vCPUs (AMD EPYC).", "Together these used 23 vCPU-hours."]}}